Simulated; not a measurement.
{"formula": "RhPdPtSn", "space_group": "Pmmm", "property": "Bader charges", "method": {"name": "r²SCAN, with Bader's analysis of the density", "program": "our DFT code", "known_error": "In our tests on over 100 crystals, our DFT code's and VASP's mean charges of an element differed by 0.01 e in the median, and by about 0.3 e at most, in perchlorates, where our DFT code's match a calculation with all the electrons."}, "notes": ["A Bader charge is not an oxidation state: in a salt it's usually smaller, and in an alloy it also counts how the atoms share the space.", "Our own script averages the atoms' charges, and gives any maximum of the density on a bond between two like atoms of a non-metal or metalloid to those atoms.", "Electrons between the atoms, as in an electride, count as an atom's unless the density has a maximum there.", "The values leave out spin–orbit coupling."], "values": {"mean_charges_e": {"Rh": -0.22, "Pd": -0.19, "Pt": -0.61, "Sn": 1.01}, "mean_basin_volumes_Å3": {"Rh": 15.6, "Pd": 15.2, "Pt": 18.0, "Sn": 14.3}}, "structure": {"cell": {"a": 3.915, "b": 3.967, "c": 4.063}, "sites": [["Rh", "1a", 0, 0, 0], ["Pd", "1d", 0.5, 0, 0.5], ["Pt", "1g", 0, 0.5, 0.5], ["Sn", "1f", 0.5, 0.5, 0]], "relaxed_in": "r²SCAN", "starting_structure": "a calculated one from the Alexandria database"}, "ground_state": {"method": "r²SCAN", "program": "our DFT code", "energy_above_hull_meV_per_atom": 39, "magnetic_order": "none"}, "run_times": {"this_property": ["Our DFT code, r²SCAN single point with Bader charges (4 atoms, 3,168 k-points): 36 s on 4 vCPUs (AMD EPYC)."]}}